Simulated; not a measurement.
{"formula": "K3SbSe3S", "space_group": "R3c", "property": "Mössbauer parameters", "of": {"nucleus": "121Sb"}, "method": {"name": "r²SCAN+rVV10", "program": "dft", "known_error": "In our tests its isomer shifts missed 16 measured ones by 0.5 mm/s on average, and its quadrupole couplings missed 83 measured ones of various elements, three of them Sb's, by 10% in the median."}, "notes": ["The parameters are for atoms at rest. Velocities are for the γ ray of 37.13 keV. The coupling is eQVzz, for the ground level's tabulated quadrupole moment Q of −543 mb (Stone, IAEA, INDC(NDS)-0833, 2021).", "The isomer shift is against InSb, from the density at the nucleus by a straight line that is fitted to the measured shifts of 16 sites. In our tests that line put InSb itself at +0.47 mm/s, and not at zero. How well it ranks similar crystals hasn't been tested.", "Spin–orbit coupling is left out, which can move the gradients at and beside Sb. In our tests it moved some heavy elements' by next to nothing, and Bi's in Bi₂Se₃ by over half.", "The remaining notes are on the crystal's structure and ground state.", "The gap in r²SCAN+rVV10 is typically 20 to 30% too narrow, by our tests."], "values": {"sites": {"Sb": {"isomer_shift_mm_per_s": 1.93, "quadrupole_coupling_mm_per_s": 0.85, "Vzz_1e21_V_per_m2": -1.93, "asymmetry": 0, "Vzz_axis": "along c (towards a neighbouring S)"}}}, "structure": {"cell": {"a": 11.346, "c": 13.231}, "sites": [["K", "18b", 0.0166, 0.4839, 0], ["Sb", "6a", 0, 0, 0.0137], ["Se", "18b", 0.0927, 0.5326, 0.7412], ["S", "6a", 0, 0, 0.3363]], "relaxed_in": "r²SCAN+rVV10", "starting_structure": "a calculated one, made by putting other elements into a structure from the Materials Project or the Crystallography Open Database and relaxing it with the learned potential PET-OMat"}, "ground_state": {"method": "r²SCAN+rVV10", "program": "dft", "energy_above_hull_meV_per_atom": 1, "magnetic_order": "none"}, "notes_on_the_results": {"notes": ["By Löwdin's projections, Sb's valence shell holds 1.40 s and 2.60 p electrons, of which the p orbital along the axis of Vzz holds 0.85 electrons, and the two across it 0.88 each on average. These counts move charge from anions to cations, so they compare only between sites with like neighbours, and to about 0.03 electron. In our tests an imbalance of under 0.2 electron followed the gradient poorly. In a few test crystals an s electron was worth about −19 mm/s of shift, and a p electron +1."]}, "run_times": {"this_property": ["r²SCAN+rVV10 single point with electric field gradients (16 atoms, 108 k-points): 21 s on 16 vCPUs (Intel Xeon).", "r²SCAN+rVV10 single point (16 atoms, 108 k-points): 17 s on 16 vCPUs (Intel Xeon).", "Together these used 10 vCPU-minutes."]}}